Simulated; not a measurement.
{"formula": "Cs3Li2F6", "space_group": "I4/mmm", "property": "orbital make-up of the electronic states", "method": {"name": "r²SCAN, with Löwdin's projections of the states", "program": "our DFT code", "known_error": "In our tests on 61 crystals, our DFT code and VASP agreed within 0.05 eV on a centre and 1 point on a share nine times in ten, but another choice of orbitals often changes a share by 10 to 60% of itself, and typically moves a centre by 0.1 eV, or by 0.3 for an early metal's d and 0.7 for a metal's p."}, "notes": ["Our DFT code projects the states on free atoms' orbitals, made orthogonal by Löwdin's method, and our own script averages over energy, so counts and shares are approximate.", "A shell's centre is the mean energy of the middle 80% of its filled states, over all its element's atoms, and its marks are the means around their 10% and 90% points. Its count includes its share of the bonds, so a formally empty shell has one too.", "What a shell has below the lowest energy that is counted, as in the 2s bands of N, O and F, is left out, so its count can be short.", "Energies are from the Fermi level, and states are counted down to −12 eV, or −17 for Cs 5p. A shell may have gaps between its marks, so its centre is a mean and needn't be a level. Weight in a distant band can pull a mark far out, and the centre too.", "Densities of states are of both spins, and are converged to about 5%, except beside narrow peaks and in dips. Those at the Fermi level are averaged over about 0.1 eV, so beside a steep edge they take in its tail.", "The empty d shell of Cs isn't projected on, though those of Ca, Sr and Ba are. So the other atoms' figures take in part of that weight, and can read up to about a fifth higher than they would beside one of those three.", "The rest of the states lies in shells that aren't named, such as most elements' outer s, or in no orbital, as between the atoms. Most metals' empty p shells aren't projected on, so their neighbours' counts and shares take in part of that weight.", "These states are calculated without spin–orbit coupling, which would split Cs 5p.", "The remaining notes are on the crystal's structure and ground state.", "r²SCAN can give a metal moments that are too large, or that the real one lacks, and can choose the wrong order."], "caution": "The crystal's structure or ground state is in some doubt; see the notes after the results.", "structure": {"cell": {"a": 4.128, "c": 24.094}, "sites": [["Cs", "2a", 0, 0, 0], ["Cs", "4e", 0, 0, 0.1841], ["Li", "4e", 0, 0, 0.3922], ["F", "4e", 0, 0, 0.3147], ["F", "8g", 0, 0.5, 0.0901]], "relaxed_in": "r²SCAN", "starting_structure": "a calculated one from the Alexandria database"}, "values": {"filled_shells": {"Cs 5p": {"electrons_per_atom": 5.9, "centre_eV": -4.8, "lower_mark_eV": -5.3, "upper_mark_eV": -3.2}, "F 2p": {"electrons_per_atom": 5.7, "centre_eV": -1.02, "lower_mark_eV": -2.1, "upper_mark_eV": -0.4}}, "states_at_the_fermi_level_per_eV_per_atom": 0.4, "mean_states_per_eV_per_atom_in_ranges_from_the_fermi_level": {"−1.5 to 0 eV": 1.77, "−0.3 to 0 eV": 0.57, "0 to 0.3 eV": 0.3, "0 to 1.5 eV": 0.061}, "shares_at_the_fermi_level_percent": {"F 2p": 94, "the rest": 6}, "states_at_the_fermi_level_per_eV_per_atom_of_its_element": {"F 2p": 0.69}}, "ground_state": {"method": "r²SCAN", "program": "our DFT code", "energy_above_hull_meV_per_atom": 80, "magnetic_order": "ferromagnetic", "kind_of_order_is_decided_in_this_method": false}, "notes_on_the_results": {"notes": ["Within 1.5 eV of the Fermi level the density of states, per eV and atom and averaged over about 0.1 eV, is highest (2.85) at −0.90 eV. It stays above half of that from −1.43 to −0.38 eV. Within 1.5 eV of the Fermi level it is lowest (0.000) at the upper end of that range.", "The remaining notes are on the crystal's structure and ground state.", "The magnetic order is undecided, since the lowest states are too close to rank with confidence.", "A distortion to a lower symmetry strains the crystal by up to 2.9%, which is averaged out in the structure that is given.", "The crystal's carriers and moments are those of holes in its anions' p bands. A functional without exact exchange spreads such holes too far, and so can a hybrid on the same symmetric structure. A real crystal would probably trap them, on single anions or in bonds between two, and not be a magnetic metal."]}, "run_times": {"this_property": ["Our DFT code, r²SCAN single point with density of states (22 atoms, 6×6×6 k-mesh, 1,452-point k-mesh for the density of states, spin-polarised): 3.9 min on 16 vCPUs (Intel Xeon)."]}}